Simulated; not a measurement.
{"material": "amorphous Nd₀.₉In₀.₁O₁.₅ on Ge", "family": "amorphous insulators on silicon, germanium and other cubic channels", "design": {"channel": "Ge", "host": "Nd", "guest": "In", "share": 0.1, "nitrogen": 0}, "what": "one cell of amorphous Nd₀.₉In₀.₁O₁.₅", "formula": "In4Nd34O57", "method": "Quenched from the melt with the learned potential PET-MAD, which also gave the vibrations, and relaxed with its cell in r²SCAN (our DFT code). The gap with vibrations is from one snapshot, so its difference from the gap at rest is noisy. A gap is at Γ. It passes over one filled level for every 20 anions, and up to as many empty ones that are spread over fewer than ten atoms. The optical permittivity is from r²SCAN in VASP.", "check_against_measurements": {"summary": "This method failed its check, against internal photoemission from one group on 12 channels and photoemission from seven groups on silicon. Between channels, a change in the insulator's conduction edge over the channel's valence edge was 0.68 eV off (root mean square), where 0.5 was allowed and predicting no change gives 0.70. A change of insulator was 0.69 eV off for electrons, against 0.64, and 0.87 for holes, against 0.92. Without silica, both were about twice as far off as predicting no change. Against internal photoemission, the conduction edges of insulators other than silica lay 0.5 eV too low on silicon, on average, and 0.5 eV too high on germanium. Barriers for holes were 0.7 eV too high on average, and Al₂O₃'s and HfO₂'s on silicon 0.9 to 2.3 eV too high. Nine of the alloy channels weren't compared, SiGe among them. The channel's gap, which the barrier for electrons subtracts, is unchecked, as are the density, the permittivity and the bonds.", "properties": {}}, "known_limit": "Where our DFT code holds a lanthanide's 4f shell in the core, it uses pslibrary's PAW files with an added f projector. That projector was set by agreement with VASP, so a repeat in VASP isn't wholly independent.", "caveats": ["The learned potential treated Nd as La. DFT has Nd with its 4f shell in the core, so the edges leave out any 4f levels.", "By our own rule, a cell is partly crystallised if its cations' strongest Bragg peak is over half a perfect crystal's. Glassy ones have 0.15 to 0.4 of it, and some lie between.", "The hybrid's gaps of these glasses can miss those of real films by about 2 eV either way. Silica's is 9.9 eV against a measured 8.9 (Afanas'ev and Stesmans, 2000)."], "quench_ps": 13.8, "partly_crystallised": false, "density_g_cm3": 6.592, "optical_permittivity_zz": 4.158, "gap_ev": {"r2scan": 3.281, "hse06": 4.226, "dielectric_dependent_pbe0": 4.874, "dielectric_dependent_pbe0_with_vibrations": 4.645}, "cations": {"In": {"anions_around": 5.0, "median_bond_angstrom": 2.133}, "Nd": {"anions_around": 6.235, "median_bond_angstrom": 2.402}}, "largest_force_left_ev_angstrom": 0.058, "structure_from_learned_potential": {"lattice_angstrom": [[11.76, 0.0, 0.0], [0.0, 11.76, 0.0], [0.0, 0.0, 11.76]], "sites_fractional": [["Nd", 0.5157, 0.9835, 0.1714], ["O", 0.4998, 0.8916, 0.5858], ["Nd", 0.1795, 0.4433, 0.3418], ["Nd", 0.9572, 0.1961, 0.3802], ["O", 0.8822, 0.3738, 0.569], ["Nd", 0.4156, 0.4771, 0.5323], ["Nd", 0.2455, 0.1631, 0.5772], ["O", 0.1247, 0.1429, 0.0095], ["O", 0.71, 0.0456, 0.1126], ["Nd", 0.6767, 0.1482, 0.9402], ["O", 0.8874, 0.9984, 0.701], ["O", 0.7301, 0.2841, 0.795], ["O", 0.0672, 0.59, 0.6299], ["Nd", 0.2836, 0.2069, 0.8851], ["O", 0.0727, 0.3688, 0.111], ["Nd", 0.5982, 0.0394, 0.5011], ["O", 0.2051, 0.611, 0.2292], ["In", 0.8544, 0.6818, 0.0445], ["O", 0.727, 0.8832, 0.4673], ["O", 0.7747, 0.3469, 0.3202], ["O", 0.2685, 0.581, 0.4453], ["Nd", 0.3648, 0.6991, 0.3013], ["O", 0.0649, 0.8432, 0.6615], ["Nd", 0.3809, 0.63, 0.8378], ["Nd", 0.6959, 0.3285, 0.5038], ["Nd", 0.449, 0.9233, 0.7748], ["O", 0.8807, 0.5526, 0.9008], ["Nd", 0.9989, 0.6815, 0.8012], ["O", 0.5469, 0.2129, 0.5829], ["O", 0.3046, 0.4062, 0.9284], ["O", 0.3515, 0.8755, 0.2096], ["Nd", 0.5561, 0.7082, 0.0531], ["O", 0.9898, 0.5079, 0.3439], ["O", 0.4682, 0.9004, 0.9943], ["Nd", 0.9305, 0.9299, 0.5149], ["O", 0.004, 0.6131, 0.1059], ["O", 0.6307, 0.0111, 0.802], ["O", 0.5443, 0.5278, 0.9257], ["Nd", 0.4105, 0.2363, 0.331], ["Nd", 0.0627, 0.9846, 0.7935], ["O", 0.6004, 0.4784, 0.6452], ["O", 0.0668, 0.2666, 0.7942], ["In", 0.1944, 0.2305, 0.1498], ["O", 0.8968, 0.2048, 0.1708], ["O", 0.5334, 0.3823, 0.3919], ["In", 0.7591, 0.7848, 0.32], ["O", 0.8649, 0.8121, 0.1788], ["O", 0.96, 0.8515, 0.9063], ["Nd", 0.6125, 0.7277, 0.5698], ["O", 0.5467, 0.7346, 0.7686], ["O", 0.7501, 0.5795, 0.1507], ["O", 0.5992, 0.7999, 0.2311], ["Nd", 0.5295, 0.3117, 0.7449], ["O", 0.6408, 0.2997, 0.0924], ["O", 0.4822, 0.5663, 0.1755], ["O", 0.9769, 0.0108, 0.328], ["O", 0.5875, 0.1269, 0.3156], ["Nd", 0.4712, 0.3945, 0.0532], ["O", 0.0468, 0.1236, 0.5571], ["Nd", 0.8962, 0.4461, 0.1874], ["O", 0.3093, 0.5697, 0.6725], ["O", 0.4811, 0.2207, 0.9145], ["O", 0.2921, 0.3325, 0.4681], ["O", 0.8034, 0.6975, 0.6905], ["Nd", 0.9275, 0.9957, 0.1152], ["Nd", 0.9043, 0.5742, 0.5147], ["O", 0.3078, 0.3672, 0.1899], ["Nd", 0.0507, 0.7363, 0.2629], ["Nd", 0.1885, 0.5288, 0.0512], ["O", 0.2005, 0.8163, 0.3992], ["Nd", 0.7688, 0.8768, 0.8086], ["O", 0.8852, 0.1009, 0.9252], ["Nd", 0.1675, 0.4382, 0.7289], ["Nd", 0.6242, 0.5291, 0.2988], ["O", 0.2625, 0.058, 0.7571], ["O", 0.1464, 0.2076, 0.3186], ["Nd", 0.2118, 0.992, 0.3066], ["O", 0.3523, 0.0785, 0.4363], ["O", 0.3391, 0.1153, 0.1708], ["O", 0.7216, 0.7357, 0.9434], ["O", 0.2886, 0.8084, 0.8168], ["O", 0.3369, 0.6825, 0.0278], ["O", 0.3231, 0.3013, 0.7083], ["Nd", 0.2695, 0.8593, 0.0231], ["O", 0.7355, 0.6348, 0.422], ["O", 0.1511, 0.5775, 0.8623], ["O", 0.1105, 0.8993, 0.1474], ["Nd", 0.2084, 0.7277, 0.5782], ["Nd", 0.9709, 0.2659, 0.9655], ["In", 0.7187, 0.2017, 0.2158], ["O", 0.4987, 0.6335, 0.4376], ["Nd", 0.7056, 0.5596, 0.8119], ["O", 0.7914, 0.1457, 0.5073], ["O", 0.9376, 0.7546, 0.4221], ["Nd", 0.8887, 0.2051, 0.6822]]}, "structure_after_r2scan": {"lattice_angstrom": [[11.222, 0.122, -0.272], [0.122, 11.562, -0.136], [-0.272, -0.136, 12.194]], "sites_fractional": [["Nd", 0.511, 0.9758, 0.1871], ["O", 0.5148, 0.9088, 0.6007], ["Nd", 0.1912, 0.4328, 0.3138], ["Nd", 0.9703, 0.2161, 0.3876], ["O", 0.8907, 0.3606, 0.5502], ["Nd", 0.4108, 0.4738, 0.5406], ["Nd", 0.2753, 0.1665, 0.5756], ["O", 0.1555, 0.1249, 0.9777], ["O", 0.6941, 0.0541, 0.1336], ["Nd", 0.6748, 0.1515, 0.9695], ["O", 0.9068, 0.0115, 0.7037], ["O", 0.7798, 0.2601, 0.8277], ["O", 0.0489, 0.5765, 0.6218], ["Nd", 0.293, 0.2203, 0.8677], ["O", 0.0546, 0.3509, 0.0759], ["Nd", 0.5958, 0.0383, 0.4933], ["O", 0.2016, 0.6036, 0.2184], ["In", 0.8372, 0.6771, 0.0492], ["O", 0.7322, 0.8806, 0.4667], ["O", 0.7607, 0.3647, 0.3275], ["O", 0.2575, 0.5672, 0.4344], ["Nd", 0.3619, 0.696, 0.3068], ["O", 0.0682, 0.84, 0.6363], ["Nd", 0.3535, 0.6485, 0.8404], ["Nd", 0.6908, 0.3228, 0.5007], ["Nd", 0.4601, 0.9241, 0.781], ["O", 0.8663, 0.582, 0.8956], ["Nd", 0.9802, 0.6853, 0.778], ["O", 0.5642, 0.2038, 0.5925], ["O", 0.2907, 0.4154, 0.9215], ["O", 0.3436, 0.8651, 0.2139], ["Nd", 0.5417, 0.7112, 0.0681], ["O", 0.9943, 0.4369, 0.3339], ["O", 0.4649, 0.9008, 0.0134], ["Nd", 0.9319, 0.9383, 0.5112], ["O", 0.9857, 0.5958, 0.1198], ["O", 0.6287, 0.0252, 0.8305], ["O", 0.5293, 0.5548, 0.9326], ["Nd", 0.3988, 0.2338, 0.3252], ["Nd", 0.113, 0.9636, 0.7726], ["O", 0.6108, 0.4579, 0.6563], ["O", 0.0774, 0.2636, 0.7845], ["In", 0.193, 0.2153, 0.128], ["O", 0.8902, 0.2065, 0.2001], ["O", 0.522, 0.3827, 0.3961], ["In", 0.7628, 0.7716, 0.3273], ["O", 0.8564, 0.8107, 0.1868], ["O", 0.0019, 0.8514, 0.8805], ["Nd", 0.6184, 0.741, 0.5713], ["O", 0.5202, 0.7279, 0.7542], ["O", 0.7346, 0.5804, 0.1587], ["O", 0.5887, 0.7912, 0.2513], ["Nd", 0.5654, 0.2976, 0.7513], ["O", 0.6542, 0.3205, 0.1023], ["O", 0.469, 0.5654, 0.1803], ["O", 0.9881, 0.0132, 0.3435], ["O", 0.58, 0.1331, 0.3227], ["Nd", 0.4682, 0.4107, 0.046], ["O", 0.0712, 0.1327, 0.5521], ["Nd", 0.8784, 0.4242, 0.1719], ["O", 0.2999, 0.5784, 0.6676], ["O", 0.4902, 0.2448, 0.9193], ["O", 0.2889, 0.3275, 0.4635], ["O", 0.7808, 0.7368, 0.7094], ["Nd", 0.909, 0.0011, 0.1517], ["Nd", 0.9179, 0.5417, 0.4773], ["O", 0.3112, 0.3541, 0.1658], ["Nd", 0.0536, 0.742, 0.2535], ["Nd", 0.1666, 0.5321, 0.0385], ["O", 0.2048, 0.8115, 0.3916], ["Nd", 0.8005, 0.9135, 0.8342], ["O", 0.8719, 0.0655, 0.9681], ["Nd", 0.1678, 0.4435, 0.7294], ["Nd", 0.6152, 0.5277, 0.3075], ["O", 0.3002, 0.0654, 0.7419], ["O", 0.1565, 0.2082, 0.2952], ["Nd", 0.2116, 0.9919, 0.3109], ["O", 0.3695, 0.0736, 0.4325], ["O", 0.3384, 0.0984, 0.1766], ["O", 0.7059, 0.7632, 0.9556], ["O", 0.2758, 0.84, 0.8324], ["O", 0.3143, 0.687, 0.0231], ["O", 0.3442, 0.3174, 0.7014], ["Nd", 0.258, 0.8764, 0.0324], ["O", 0.7379, 0.627, 0.4324], ["O", 0.1406, 0.5863, 0.8544], ["O", 0.0991, 0.9076, 0.155], ["Nd", 0.1875, 0.7069, 0.5518], ["Nd", 0.9713, 0.2323, 0.9383], ["In", 0.7053, 0.2124, 0.232], ["O", 0.4934, 0.6334, 0.4516], ["Nd", 0.6783, 0.6013, 0.8142], ["O", 0.8002, 0.1396, 0.4959], ["O", 0.9538, 0.7391, 0.4147], ["Nd", 0.9105, 0.2046, 0.6673]]}, "run_times": ["r²SCAN and HSE06 on the channel's crystal in our DFT code (8 atoms): 44 s on 16 vCPUs (Intel Xeon).", "melt, quench and vibrations of the glass with PET-MAD, 6 runs (95 atoms): 1,326 to 1,377 s each on 4 vCPUs (AMD EPYC).", "r²SCAN relaxation of the glass in our DFT code, 6 runs (95 atoms): 189 to 937 s each on 16 vCPUs (AMD EPYC).", "levels of the glass in our DFT code, once with HSE06 and twice with dielectric-dependent PBE0, 6 runs (95 atoms): 258 to 744 s each on 16 vCPUs (AMD EPYC, Intel Xeon).", "melt and quench of the insulator on the channel with PET-MAD, 10 runs (224 atoms): 914 to 1,237 s each on 16 vCPUs (AMD EPYC, Intel Xeon).", "r²SCAN relaxation of the stack in our DFT code, 10 runs (224 atoms): 381 to 754 s each on 16 vCPUs (AMD EPYC, Intel Xeon)."]}